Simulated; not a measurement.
{"formula": "Al2SeO6", "space_group": "Pnnm", "property": "orbital make-up of the electronic states", "method": {"name": "r²SCAN, with Löwdin's projections of the states", "program": "our DFT code", "known_error": "In our tests on 61 crystals, our DFT code and VASP agreed within 0.05 eV on a centre and 1 point on a share nine times in ten, but another choice of orbitals often changes a share by 10 to 60% of itself, and typically moves a centre by 0.1 eV, or by 0.3 for an early metal's d and 0.7 for a metal's p."}, "notes": ["Our DFT code projects the states on free atoms' orbitals, made orthogonal by Löwdin's method, and our own script averages over energy, so counts and shares are approximate.", "A shell's centre is the mean energy of the middle 80% of its filled states, over all its element's atoms, and its marks are the means around their 10% and 90% points. Its count includes its share of the bonds, so a formally empty shell has one too.", "What a shell has below the lowest energy that is counted, as in the 2s bands of N, O and F, is left out, so its count can be short.", "Energies are from the valence-band top, and states are counted down to −12 eV. A shell may have gaps between its marks, so its centre is a mean and needn't be a level. Weight in a distant band can pull a mark far out, and the centre too.", "The shares of the highest filled and the lowest empty state are means over any states that are degenerate with them. Those within 0.3 eV can differ, since a flatter band nearby can outweigh that state.", "These states are calculated without spin–orbit coupling, which would split Se 4p.", "The remaining notes are on the crystal's structure and ground state.", "The gap in r²SCAN is typically 20 to 30% too narrow, by our tests."], "caution": "Some of these results are doubtful; see the notes after them.", "values": {"filled_shells": {"Al 3p": {"electrons_per_atom": 0.7, "centre_eV": -4.58, "lower_mark_eV": -7.9, "upper_mark_eV": -2.3}, "Se 4p": {"electrons_per_atom": 1.5, "centre_eV": -6.9, "lower_mark_eV": -7.6, "upper_mark_eV": -4.6}, "O 2p": {"electrons_per_atom": 5.0, "centre_eV": -3.13, "lower_mark_eV": -7.0, "upper_mark_eV": -0.8}}, "shares_within_0.3_eV_of_the_valence_band_top_percent": {"O 2p": 99, "the rest": 1}, "shares_within_0.3_eV_of_the_conduction_band_bottom_percent": {"O 2p": 55, "Al 3p": 1, "the rest": 44}, "shares_of_the_highest_filled_state_percent": {"O 2p": 100}, "shares_of_the_lowest_empty_state_percent": {"O 2p": 42, "the rest": 58}}, "structure": {"cell": {"a": 4.474, "b": 4.775, "c": 7.928}, "sites": [["Al", "4e", 0, 0, 0.1912], ["Se", "2c", 0, 0.5, 0], ["O", "4g", 0.1995, 0.1852, 0], ["O", "8h", 0.2257, 0.6632, 0.163]], "relaxed_in": "r²SCAN", "starting_structure": "a calculated one from the Alexandria database"}, "ground_state": {"method": "r²SCAN", "program": "our DFT code", "energy_above_hull_meV_per_atom": 38, "magnetic_order": "none"}, "notes_on_the_results": {"notes": ["The rest of the states lies in shells that aren't named, such as most elements' outer s, or in no orbital, as between the atoms. At the conduction-band bottom it is so large that the named shells are a poor description."]}, "run_times": {"this_property": ["Our DFT code, r²SCAN single point with density of states (18 atoms, 144 k-points, 1,092-point k-mesh for the density of states): 15 s on 16 vCPUs (AMD EPYC)."]}}